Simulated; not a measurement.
{"formula": "Li6O(PO4)Br", "space_group": "F-43m", "property": "band gap", "method": {"name": "HSE06, without phonons or spin–orbit coupling, but for the values that name the coupling", "program": "dft"}, "values": {"band_gap_eV": 7.06, "gap_type": "direct", "valence_top_at": "Γ", "conduction_bottom_at": "Γ", "least_direct_gap_eV": 7.06, "band_gap_with_spin_orbit_eV": 7.01}, "structure": {"cell": {"a": 8.271}, "sites": [["Li", "24f", 0.2329, 0, 0], ["P", "4c", 0.25, 0.25, 0.25], ["O", "4a", 0, 0, 0], ["O", "16e", 0.3579, 0.3579, 0.3579], ["Br", "4d", 0.75, 0.75, 0.75]], "relaxed_in": "r²SCAN", "starting_structure": "a calculated one from the Materials Project"}, "ground_state": {"method": "r²SCAN", "program": "dft", "energy_above_hull_meV_per_atom": 0, "band_gap_eV": 6.16, "magnetic_order": "none"}, "notes_on_the_results": {"notes": ["The valence bands are as high at W, to within 0.01 eV.", "The gap with spin–orbit coupling is HSE06's, less the 0.05 eV that the coupling takes from the gap in r²SCAN on this structure."], "on_the_method": {"known_error": "In our tests on 19 crystals other than halides to which it gave over 6 eV, HSE06 missed the measured gap, mostly an edge of absorption, by 0.65 eV on average, and was usually too narrow."}}, "run_times": {"this_property": ["HSE06 single point with band energies (13 atoms, 4×4×4 k-mesh, bands at 1 k-point): 13 s on 16 vCPUs (AMD EPYC).", "r²SCAN+SOC single point with band energies (13 atoms, 4×4×4 k-mesh, with a search for the band edges over many further k-points): 10 s on 16 vCPUs (AMD EPYC).", "Together these used 6.1 vCPU-minutes.", "Of these, the runs added for a study of the band edges with spin–orbit coupling (methods run: r²SCAN+SOC) used 2.7 vCPU-minutes.", "A calculation may also rest on runs that weren't added for it."]}}